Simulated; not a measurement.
{"formula": "C16H18N4Na2O12V2", "space_group": "P-1", "property": "spin–orbit splittings at the band edges", "method": {"name": "r²SCAN with spin–orbit coupling", "program": "dft", "known_error": "In our tests on 11 semiconductors with no atom heavier than tellurium, r²SCAN's split-off energies were typically 5% under the measured ones (in Carrier and Wei, arXiv:cond-mat/0403409), while its gaps are usually too narrow, and its spin splittings have had only one test against measurement (Sakano et al., arXiv:1205.3005)."}, "notes": ["The bands, and so the gap, were made self-consistent with spin–orbit coupling, with no atom moved.", "The crystal has an inversion, which with time reversal keeps every level twofold, so no band's spins are split.", "Coordinates of k are in the reciprocal axes of the conventional cell.", "The remaining notes are on the crystal's structure and ground state.", "The gap in r²SCAN+rVV10 is typically 20 to 30% too narrow, by our tests."], "structure": {"cell": {"a": 7.81, "b": 8.335, "c": 8.951, "alpha": 84.66, "beta": 69.42, "gamma": 79.64}, "sites": [["Na", "2i", 0.0517, 0.4075, 0.1563], ["V", "2i", 0.263, 0.7706, 0.2258], ["C", "2i", 0.0491, 0.5702, 0.4657], ["C", "2i", 0.1808, 0.8962, 0.566], ["C", "2i", 0.2679, 0.035, 0.5044], ["C", "2i", 0.2833, 0.1412, 0.6109], ["C", "2i", 0.3365, 0.0703, 0.3377], ["C", "2i", 0.3631, 0.2793, 0.5545], ["C", "2i", 0.4192, 0.2104, 0.2818], ["C", "2i", 0.4312, 0.3127, 0.3898], ["O", "2i", 0.112, 0.5933, 0.312], ["O", "2i", 0.1064, 0.1666, 0.0348], ["O", "2i", 0.175, 0.818, 0.0807], ["O", "2i", 0.2098, 0.5428, 0.9213], ["O", "2i", 0.3199, 0.9763, 0.2354], ["O", "2i", 0.4627, 0.656, 0.1595], ["N", "2i", 0.0669, 0.6659, 0.5644], ["N", "2i", 0.1616, 0.7882, 0.4785], ["H", "2i", 0.0139, 0.1578, -0.0133], ["H", "2i", 0.1231, 0.878, 0.6953], ["H", "2i", 0.163, 0.0557, 0.0496], ["H", "2i", 0.2264, 0.6431, 0.9595], ["H", "2i", 0.2317, 0.113, 0.7382], ["H", "2i", 0.3307, 0.472, 0.8918], ["H", "2i", 0.3739, 0.3601, 0.6376], ["H", "2i", 0.4715, 0.2358, 0.154], ["H", "2i", 0.4936, 0.4214, 0.345]], "relaxed_in": "r²SCAN+rVV10", "starting_structure": "a measured one from the Crystallography Open Database"}, "values": {"r²SCAN_gap_without_the_coupling_eV": 1.75, "r²SCAN_gap_with_the_coupling_eV": 1.75, "valence_top_at": "zone-boundary point k = (0, 0.5, 0.5)", "conduction_bottom_at": "zone-boundary point k = (0, 0.5, 0.5)", "valence_spin_splitting_meV": 0, "valence_spin_splitting_coefficient_α_eV_Å": 0, "conduction_spin_splitting_meV": 0, "conduction_spin_splitting_coefficient_α_eV_Å": 0}, "ground_state": {"method": "r²SCAN+rVV10", "program": "dft", "energy_above_hull_meV_per_atom": 192, "magnetic_order": "none"}, "notes_on_the_results": {"notes": ["Without the coupling, neither edge is a threefold level that lies clear of the other bands, so no split-off energy is given."]}, "run_times": {"this_property": ["r²SCAN single point, 2 runs (54 atoms): 11 s (3×3×3 k-mesh) and 22 s (80 k-points) on 16 vCPUs (AMD EPYC).", "r²SCAN single point with band energies, 3 runs (54 atoms, 3×3×3 k-mesh): from 14 s (bands at 15 k-points) to 32 s (bands at 106 k-points) on 16 vCPUs (AMD EPYC), summing to 64 s.", "r²SCAN+SOC single point with band energies (54 atoms, 3×3×3 k-mesh, with a search for the band edges over many further k-points): 35 s on 16 vCPUs (AMD EPYC).", "Together these used 35 vCPU-minutes."]}}